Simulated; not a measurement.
{"material": "amorphous Ge₄₂Si₁₄Te₂₇Se₁₇", "family": "selector and phase-change alloys", "design": {"base": "Ge", "second": "Si", "second_percent": 14, "third": "Se", "third_percent": 17, "fourth": "Te", "fourth_percent": 27}, "nominal_atomic_percent": {"Ge": 42.0, "Se": 17.0, "Si": 14.0, "Te": 27.0}, "method": "One cell of this glass, which learned potentials quenched from the melt and DFT then relaxed. One cell's values scatter about the glass's. The melts were cooled under a load, which was chosen to bring six trial glasses near their measured densities. So fast a quench leaves more disorder than a real glass has, and the composition may really crystallise or unmix. VASP then calculated the cells in r²SCAN+rVV10 at one k-point, without spin. A cell counts as relaxed if no force is over 0.15 eV/Å. A learned potential proposes how the ions follow a strain or a field, and directions in which it slides are pinned. That can leave one cell's modulus a fifth too high. The moduli are Voigt's averages, an upper bound. Neighbours are counted within 0.4 Å of the sum of their covalent radii but not across four-membered rings, and their means are over the atoms. The mean bond length averages each kind of bond's median. The formation energy is from the elements' crystals and molecules, whose runs had their own cutoff and k-meshes, with no correction. The electrons' responses are plain r²SCAN's. The spectrum is of independent electrons on a finer mesh, with the empty bands raised by HSE06's shift. Tauc's line is fitted where α is 100,000 to 400,000 per cm. The index is at 1550 nm, from that spectrum alone. The index leaves out the defects' absorption, below the Tauc gap or under 0.25 eV in r²SCAN. A nearly gapless cell's index can be a fifth from the others'.", "check_against_measurements": {"summary": "Against measurements on chalcogenide films and glasses, this method's mean error, and its root-mean-square error in a change, were: density 3% low and 4% (32 cases, and 1 with no value); Young's modulus 14% low and 20% (32 cases); index 7% high and 11% (18 cases); dielectric constant κ 4% high and 24% (8 cases, and 2 with no value); Tauc gap 22% low and 29% (27 cases). Over amorphous materials of all sorts, they were 1% high and 2% for 50 bond lengths, and 1% high and 13% for 53 coordination numbers. Between like materials the Tauc gap did no better than predicting no change. There were too few cases to judge dielectric constant κ. No formation energy or thermal conductivity was compared.", "properties": {"density": {"bar": "met", "least_change_taken_as_resolved": "10%"}, "Young's modulus": {"bar": "missed, with an error in a change of 20%, against a bar of 13% and 44% for predicting no change", "least_change_taken_as_resolved": "22%"}, "refractive index": {"bar": "missed, with an error in a change of 11%, against a bar of 3.5% and 22% for predicting no change", "least_change_taken_as_resolved": "13%"}, "mean bond length": {"bar": "missed, with an error in a change of 2.7% among films, against a bar of 2% and 22% for predicting no change", "least_change_taken_as_resolved": "4%"}, "mean coordination number": {"bar": "missed, with an error in a change of 13% (15% among films), against a bar of 10% and 69% for predicting no change", "least_change_taken_as_resolved": "17%"}}, "failed": {"Tauc gap, between like materials": "an error in a change of 29%, against a bar of 9% and 24% for predicting no change"}}, "atoms_in_the_cell": {"Ge": 42, "Se": 17, "Si": 14, "Te": 27}, "density_g_per_cm3": 4.674, "youngs_modulus_gpa": 30.781, "mean_coordination": 3.14, "mean_bond_length_angstrom": 2.517, "formation_energy_ev_per_atom": -0.008, "refractive_index": 3.896, "tauc_gap_ev": 0.537, "bulk_modulus_gpa": 22.018, "shear_modulus_gpa": 12.147, "hse06_gap_between_levels_at_gamma_ev": 0.506, "failures": ["It gave no response to a field. Its gap in r²SCAN is under 0.25 eV, which is too narrow for a finite field."], "structure_from_the_learned_potential": {"cubic_cell_side_angstrom": 14.294, "positions_angstrom": {"Ge": [[3.273, 5.279, 1.562], [3.979, 8.131, 9.341], [2.905, 4.604, 3.888], [0.617, 5.313, 4.459], [9.918, 3.516, 11.929], [12.54, 11.242, 3.572], [0.372, 8.196, 13.216], [10.775, 1.188, 12.313], [6.256, 11.134, 14.234], [7.041, 5.385, 4.156], [8.204, 11.019, 10.649], [5.068, 14.12, 9.956], [7.542, 12.507, 12.619], [13.081, 7.793, 9.438], [1.777, 0.23, 0.917], [3.381, 9.068, 7.071], [10.87, 2.529, 8.414], [4.152, 4.964, 7.268], [10.711, 12.158, 8.377], [12.852, 3.682, 7.392], [12.351, 1.574, 14.24], [0.516, 3.635, 8.844], [4.569, 7.369, 1.268], [0.581, 10.461, 4.617], [0.981, 9.082, 6.543], [1.921, 1.627, 8.596], [0.511, 6.696, 6.459], [9.286, 3.767, 1.34], [2.527, 12.24, 4.787], [7.109, 10.929, 7.245], [6.651, 6.245, 0.254], [5.701, 4.402, 10.812], [4.695, 5.755, 5.036], [11.44, 5.425, 12.336], [11.634, 0.471, 2.108], [13.516, 3.318, 5.018], [2.94, 2.162, 4.115], [0.219, 6.768, 11.18], [4.125, 11.059, 3.169], [9.617, 13.595, 13.525], [4.064, 2.527, 7.677], [1.887, 5.556, 8.116]], "Se": [[7.725, 10.461, 1.729], [11.413, 12.778, 5.292], [13.659, 10.179, 11.975], [8.512, 5.358, 6.084], [10.651, 11.714, 11.035], [3.307, 4.763, 11.391], [5.773, 2.206, 9.261], [10.863, 8.127, 10.216], [9.787, 10.0, 7.305], [3.56, 8.334, 13.611], [2.591, 12.56, 14.129], [10.64, 9.579, 3.795], [7.24, 7.726, 12.675], [7.749, 12.111, 5.015], [12.246, 7.155, 2.245], [0.018, 10.136, 1.216], [6.608, 8.729, 4.952]], "Si": [[2.411, 6.504, 10.225], [5.541, 9.218, 12.912], [4.381, 8.121, 5.05], [9.958, 11.071, 5.295], [3.482, 8.783, 2.95], [11.478, 9.704, 11.763], [1.109, 8.899, 2.87], [6.466, 10.642, 3.637], [0.721, 1.389, 4.721], [9.231, 3.367, 5.183], [12.802, 8.459, 0.431], [3.605, 1.416, 1.932], [4.44, 12.174, 1.112], [0.154, 6.738, 2.609]], "Te": [[4.695, 1.052, 5.663], [12.29, 6.322, 7.237], [8.049, 13.03, 8.834], [11.274, 3.807, 3.73], [0.545, 1.565, 13.404], [14.012, 10.06, 8.557], [2.441, 0.211, 10.629], [4.455, 3.267, 0.45], [12.002, 0.778, 9.998], [5.591, 14.21, 2.085], [9.196, 4.166, 9.498], [4.89, 10.229, 10.65], [0.619, 0.096, 6.883], [9.068, 0.914, 1.239], [11.629, 12.518, 0.606], [0.897, 5.424, 0.576], [10.47, 9.039, 13.98], [7.771, 3.84, 13.373], [6.018, 0.281, 12.403], [4.05, 11.552, 7.063], [13.776, 4.241, 11.23], [8.424, 6.628, 2.228], [0.223, 13.875, 2.962], [9.431, 1.339, 6.601], [7.363, 2.852, 3.544], [5.883, 6.34, 8.773], [11.954, 4.183, 0.331]]}}, "structure_relaxed_by_dft": {"cubic_cell_side_angstrom": 14.3, "positions_angstrom": {"Ge": [[3.319, 5.3, 1.598], [3.929, 8.221, 9.387], [2.919, 4.602, 3.914], [0.628, 5.316, 4.46], [10.031, 3.514, 11.837], [12.444, 11.175, 3.511], [0.403, 8.171, 13.207], [10.815, 1.168, 12.219], [6.315, 11.117, 14.292], [6.974, 5.448, 4.162], [8.196, 11.071, 10.652], [5.193, 14.12, 9.903], [7.635, 12.481, 12.707], [12.971, 7.706, 9.326], [1.799, 0.197, 0.914], [3.255, 9.16, 7.134], [10.927, 2.401, 8.307], [4.158, 4.972, 7.295], [10.796, 12.275, 8.483], [12.896, 3.605, 7.342], [12.448, 1.614, 14.069], [0.537, 3.607, 8.836], [4.641, 7.411, 1.404], [0.565, 10.482, 4.546], [0.863, 9.097, 6.512], [1.977, 1.626, 8.566], [0.492, 6.687, 6.465], [9.266, 3.61, 1.283], [2.477, 12.284, 4.785], [7.179, 11.146, 7.42], [6.58, 6.164, 0.213], [5.687, 4.529, 10.872], [4.658, 5.829, 5.088], [11.5, 5.432, 12.357], [11.777, 0.452, 1.886], [13.511, 3.326, 4.964], [2.93, 2.161, 4.119], [0.152, 6.806, 11.139], [4.136, 11.12, 3.232], [9.718, 13.612, 13.615], [4.133, 2.528, 7.678], [1.888, 5.551, 8.123]], "Se": [[7.735, 10.398, 1.826], [11.437, 12.778, 5.18], [13.712, 10.142, 11.939], [8.466, 5.313, 6.079], [10.678, 11.663, 11.051], [3.33, 4.922, 11.507], [5.793, 2.253, 9.325], [10.795, 8.013, 10.273], [9.643, 10.141, 7.376], [3.568, 8.391, 13.754], [2.653, 12.541, 14.138], [10.558, 9.539, 3.914], [7.174, 7.681, 12.631], [7.738, 12.202, 5.027], [12.283, 7.191, 2.253], [0.187, 10.114, 1.158], [6.569, 8.822, 5.15]], "Si": [[2.38, 6.558, 10.215], [5.53, 9.232, 12.963], [4.327, 8.195, 5.155], [9.889, 11.13, 5.322], [3.502, 8.843, 3.041], [11.539, 9.632, 11.729], [1.147, 8.862, 2.873], [6.461, 10.659, 3.721], [0.685, 1.408, 4.689], [9.199, 3.348, 5.117], [12.859, 8.48, 0.435], [3.619, 1.426, 1.92], [4.491, 12.167, 1.138], [0.182, 6.72, 2.593]], "Te": [[4.669, 0.987, 5.667], [12.254, 6.223, 7.12], [8.21, 13.26, 8.987], [11.262, 3.784, 3.658], [0.627, 1.498, 13.308], [13.471, 10.009, 8.211], [2.526, 0.118, 10.525], [4.501, 3.282, 0.455], [12.069, 0.67, 9.925], [5.607, 14.225, 2.127], [9.267, 4.033, 9.394], [4.803, 10.303, 10.756], [0.567, 0.133, 6.87], [9.072, 0.773, 1.415], [11.739, 12.393, 0.703], [0.95, 5.385, 0.572], [10.515, 9.059, 13.976], [7.854, 3.842, 13.237], [5.964, 0.137, 12.455], [3.881, 11.665, 7.091], [13.847, 4.228, 11.238], [8.312, 6.645, 2.232], [0.113, 13.904, 2.952], [9.382, 1.286, 6.502], [7.251, 2.914, 3.505], [5.856, 6.413, 8.813], [11.997, 4.141, 0.34]]}}, "run_times": ["melt and quench on a learned NEP in LAMMPS, and an anneal on PET-MAD-S 1.6, 6 runs (100 atoms): 1,111 to 1,126 s each on 4 vCPUs (AMD EPYC).", "r²SCAN+rVV10 relaxation in VASP, 6 runs (100 atoms): 386 to 957 s each on 16 vCPUs (AMD EPYC, Intel Xeon).", "r²SCAN response to a field in VASP, 3 runs (100 atoms): 1,345 to 1,842 s each on 16 vCPUs (Intel Xeon).", "r²SCAN+rVV10 force constants in VASP, 3 runs (100 atoms): 483 to 786 s each on 16 vCPUs (AMD EPYC).", "r²SCAN+rVV10 elastic constants in VASP, 6 runs (100 atoms): 555 to 805 s each on 16 vCPUs (AMD EPYC, Intel Xeon).", "HSE06 levels in VASP, 4 runs (100 atoms): 135 to 186 s each on 16 vCPUs (AMD EPYC).", "r²SCAN optical spectrum in VASP, 4 runs (100 atoms): 369 to 528 s each on 16 vCPUs (AMD EPYC, Intel Xeon).", "r²SCAN response to a field in VASP, with no result: 64 s on 16 vCPUs (AMD EPYC)."]}